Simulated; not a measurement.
{"formula": "Na2CdGe2Se6", "space_group": "Cc", "property": "electric field gradients and quadrupole couplings", "method": {"name": "r²SCAN+rVV10", "program": "dft", "known_error": "In our tests on 74 crystals, 83 quadrupole couplings of various elements lay typically 10% from the measured ones, and within 25% four times in five, though small ones can be far off."}, "notes": ["The gradients are for atoms at rest. Vzz is the tensor's principal value of largest size. A coupling is the size of eQVzz/h, for the isotope's tabulated quadrupole moment Q (Stone, IAEA, INDC(NDS)-0833, 2021). A site's number counts its element's sites in the structure's order.", "The remaining notes are on the crystal's structure and ground state.", "The gap in r²SCAN+rVV10 is typically 20 to 30% too narrow, by our tests."], "caution": "Some of these results are doubtful; see the notes after them.", "values": {"sites": {"Na1": {"Vzz_1e21_V_per_m2": -0.2, "asymmetry": 0.74, "Vzz_axis": "at 66° to its shortest bond (to Se)", "isotope": "23Na", "quadrupole_coupling_size_MHz": 0.515, "highest_NQR_line_MHz": 0.28}, "Na2": {"Vzz_1e21_V_per_m2": -0.37, "asymmetry": 1.0, "isotope": "23Na", "quadrupole_coupling_size_MHz": 0.934, "highest_NQR_line_MHz": 0.539}, "Cd": {"Vzz_1e21_V_per_m2": -2.52, "asymmetry": 0.18}, "Ge1": {"Vzz_1e21_V_per_m2": 4.8, "asymmetry": 0.79, "isotope": "73Ge", "quadrupole_coupling_size_MHz": 22.8, "highest_NQR_line_MHz": 3.6}, "Ge2": {"Vzz_1e21_V_per_m2": -6.56, "asymmetry": 0.89, "isotope": "73Ge", "quadrupole_coupling_size_MHz": 31.1, "highest_NQR_line_MHz": 4.83}, "Se1": {"Vzz_1e21_V_per_m2": 33.6, "asymmetry": 0.58}, "Se2": {"Vzz_1e21_V_per_m2": -36.1, "asymmetry": 0.46}, "Se3": {"Vzz_1e21_V_per_m2": 33.6, "asymmetry": 0.84}, "Se4": {"Vzz_1e21_V_per_m2": 34.6, "asymmetry": 0.61}, "Se5": {"Vzz_1e21_V_per_m2": 35.7, "asymmetry": 0.54}, "Se6": {"Vzz_1e21_V_per_m2": -34.8, "asymmetry": 0.52}}}, "structure": {"cell": {"a": 7.542, "b": 13.22, "c": 12.11, "beta": 98.49}, "sites": [["Na", "4a", 0, 0.0042, 0], ["Na", "4a", 0.1095, 0.3009, 0.633], ["Cd", "4a", 0.1692, 0.2515, 0.2906], ["Ge", "4a", 0.0483, 0.3599, 0.0106], ["Ge", "4a", 0.3589, 0.0228, 0.7623], ["Se", "4a", 0.0892, 0.0581, 0.2732], ["Se", "4a", 0.1279, 0.4333, 0.8438], ["Se", "4a", 0.3158, 0.3449, 0.1322], ["Se", "4a", 0.3433, 0.1884, 0.8182], ["Se", "4a", 0.3755, 0.2865, 0.4835], ["Se", "4a", 0.3898, 0.0034, 0.0697]], "relaxed_in": "r²SCAN+rVV10", "starting_structure": "a measured one from the Crystallography Open Database"}, "ground_state": {"method": "r²SCAN+rVV10", "program": "dft", "energy_above_hull_meV_per_atom": 5, "magnetic_order": "none"}, "notes_on_the_results": {"notes": ["Where the asymmetry is near 1, Vzz's sign and axis say little."]}, "run_times": {"this_property": ["r²SCAN+rVV10 single point with electric field gradients (22 atoms, 75 k-points): 34 s on 16 vCPUs (AMD EPYC)."]}}